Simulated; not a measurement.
{"defect": "a vacancy of O", "place": "9.4 Å from the electrode's outer plane at interface 1, in the amorphous HfO₂", "stack": "amorphous HfO₂ between Pt(111) electrodes", "series": ["A vacancy of O, in a stack of amorphous HfO₂ between Pt(111) electrodes, by its depth", "A vacancy of O in the middle of the oxide, for amorphous HfO₂ between electrodes, by the electrode"], "model": "The clean cell has 213 atoms and an area of 101 Å², with sides of 10.0 and 10.0 Å. It repeats the electrode and the oxide with no vacuum, so it's a shorted capacitor with two interfaces, whose outer planes of metal are 19.1 Å apart. The electrode is 5 atomic planes of fcc Pt(111). It has r²SCAN's lattice. The oxide has its exact formula, with no further oxygen for the electrode. So thin a glass lies partly in layers along the electrodes. The learned potential PET-MAD melted the oxide and cooled it over 19 ps to its bulk's density, with springs that kept the electrode whole and the layers from mixing. r²SCAN took the lowest of 3 such stacks, tried 28 local disturbances on it (none of the last round lowered it by over 0.06 eV), and relaxed its atoms and period. It is one model, and a real interface has many structures. A barrier comes from a straight line through the oxide's inner potentials, extended towards the metal, though in a glass they can bend. ", "method": "Plane-wave PAW DFT, with waves that fade out about a cutoff of 510 eV and end at 561, a shifted 2×2×1 k-mesh and 0.2 eV of Gaussian smearing, extrapolated to none. The meta-GGA r²SCAN and the screened hybrid HSE06 each relaxed all the atoms, and the meta-GGA LAK is a single point on r²SCAN's structures. Each functional's last run had a search for lower electronic states, and a free spin unless a note says otherwise. A hybrid gives the oxide the widest gap of these, and is the least suited to the metal. The learned potential PET-MAD relaxed 11 starts at this site. r²SCAN relaxed 3 of the resulting forms and the unrelaxed site, and then the lowest with its ions moved as for a higher and a lower charge. HSE06 began from r²SCAN's lowest, from any near rival of another charge, from the unrelaxed site, and with those moves if a level lay near the Fermi level. Before r²SCAN's lowest form was chosen, another learned potential relaxed 64 distortions of the best so far, which gave no new form to try. The lattice is the clean stack's. Every formation energy includes r²SCAN's step to a 4×4×1 mesh, which is −0.07 eV. The oxide's band edges are its bulk's in the same functional, lined up by the potential at its inner atoms. A glass's lie in the tails of its bands. The cell is neutral, so any charge on the defect comes from the electrodes, whose Fermi level sets it. Every value is for this cell's 9.9 × 10¹³ defects per cm², with no correction to a lone defect. Inside the oxide that density favours smaller charges, lowers a positive defect's levels and raises a negative one's. No value has vibrations or temperature.", "known_errors": "Against 10 measured barriers for electrons, in stacks with stoichiometric interfaces, HSE06 was 1.34 eV off on average (42% of their size), mostly too low. That failed our check, as it did no better between like cases than predicting no change. Against 8 measured barriers for electrons, in stacks with oxidised interfaces, HSE06 was 0.80 eV off on average (25% of their size), mostly too low. That failed our check, as it did no better between like cases than predicting no change. A defect's shift of the barrier had the measured sign in 9 of 9 cases in HSE06, as a median over sites, though 7 of those medians were under 0.1 eV. No formation energy or size of a shift was checked. Where this model's barriers differ from a real gate's, a defect inside the oxide can take another charge there, and its energy differs by about its charge times that. In r²SCAN, doubling the cell's area (at one k-point) lowered the formation energies of charged defects inside the oxide by 0.07 to 0.21 eV in HfO₂ (four cases, averaging 3.5% of their mean size) and by 0.4 to 0.5 eV in SiO₂ (three, 23%). It moved two in amorphous Al₂O₃ by −0.1 and +0.7 eV, the second of which had rebuilt the small cell's glass, and two at an interface by up to 0.06 eV. A harder search, from other random starts, agreed within 0.02 eV in 22 of 23 sampled cases, and lowered one O vacancy in a glass by 1.4 eV (23%). Both used only PET-MAD. Further starts from another learned potential lowered 5 of 50 cases by over 0.1 eV, by a median of 0.4 eV (19%) and up to 4.8, and the method says whether this case had those. No search annealed, so a lower form can still be missed, above all in a glass.", "notes": ["In HSE06 and r²SCAN the bonding also changed over 5 Å from the defect (9 bonds), which is particular to this model, and the bands' shifts include that dipole. Atoms there moved by up to 1.4 Å, so in another cell the energy could differ by half an eV or more.", "By a continuum model that is good to about a factor of two, with a charge of +2 its periodic copies raise the formation energy by roughly 0.2 eV, against a lone defect's between the same electrodes.", "With a free spin HSE06 makes a false magnet of this electrode (0.46 μB on its average atom), so its values here have no spin.", "With a free spin LAK makes a false magnet of this electrode (0.43 μB on its average atom), so its values here have no spin.", "So the bands' shifts may include about that much of the stack's own rearrangement."], "conventions": "A formation energy exchanges atoms with O₂ molecules. Edges and peaks count from the Fermi level, and the near atoms' places from the defect, with z rising through the oxide from interface 1 to 2. The barrier runs from the Fermi level to the oxide's conduction edge, and HSE06's is for its own relaxed stack. The bands' shift fades towards a far electrode because the two are shorted. A peak is one in the density of Kohn–Sham states on the oxide's atoms near the defect, between −5 and +2.8 eV, and isn't a charge transition level. An orbital of both spins that lay wholly on those atoms would count as two states. The defect's charge state counts from the clean site, and is inferred from the count of electrons, the spin and the electrode's gain of Bader electrons, where those agree. Other charge states are given if they were found within 0.7 eV in r²SCAN, or 0.35 in HSE06. The electrode's gain is a tenth to four fifths of the charge, since the oxide's polarisation offsets part of it, and its outer layer can take part. The energy of moving this site's O atom elsewhere is the vacancy's formation energy plus that of the O in its new place, in a separate cell with r²SCAN's structure, so the two don't interact. A negative scavenging energy means that the electrode's interior would take it.", "the_site_in_the_clean_stack_in_r²SCAN": [{"atom": "O207", "bonds_angstrom": ["Hf 2.17", "Hf 2.20", "Hf 2.29", "Hf 2.30"], "bader_charge": -1.38}], "formation_energy_eV": {"HSE06": 2.25, "LAK": 2.54, "r²SCAN": 2.71}, "inferred_charge_state": {"HSE06": "+2", "LAK": "+2", "r²SCAN": "+2"}, "scavenging_energies_eV": {"between the electrode's inner atoms": {"HSE06": 3.2, "LAK": 3.5, "r²SCAN": 3.73}}, "electron_barrier_of_the_clean_interface_eV": {"HSE06": 3.11, "LAK": 2.77, "r²SCAN": 2.7}, "agreement_of_the_functionals": {"formation_energy": "the same sign in all, with a spread of 0.46 eV, or 18% of its mean size"}, "relaxed_structure": {"HSE06": {"bonds_angstrom": {"Hf100": {"O149": 1.98, "O108": 2.08, "O192": 2.11, "O134": 2.11, "O167": 2.14, "O78": 2.3}, "Hf211": {"O119": 2.04, "O122": 2.04, "O134": 2.06, "O118": 2.1, "O191": 2.12, "O138": 2.14}, "Hf190": {"O106": 2.03, "O167": 2.09, "O171": 2.11, "O191": 2.14, "O172": 2.15, "O93": 2.21}, "Hf179": {"O103": 2.02, "O93": 2.05, "O123": 2.05, "O122": 2.08, "O101": 2.1, "O173": 2.21}}, "distances_across_the_vacancy_angstrom": {"Hf100–Hf211": {"now": 3.69, "clean": 3.3}, "Hf211–Hf179": {"now": 3.73, "clean": 3.44}, "Hf211–Hf190": {"now": 3.71, "clean": 3.52}, "Hf190–Hf179": {"now": 3.92, "clean": 3.62}, "Hf100–Hf179": {"now": 4.0, "clean": 3.78}, "Hf100–Hf190": {"now": 3.92, "clean": 4.06}}, "new_bonds_between_host_atoms_angstrom": {"O78–Hf100": 2.3, "Hf95–O158": 2.28, "Hf100–O167": 2.14, "Hf151–O157": 2.54, "O162–Hf198": 2.46, "Hf164–O172": 2.45, "Hf195–O199": 2.62}, "broken_bonds_angstrom": {"Pt9–O162": 3.1, "Pt65–O159": 3.14, "Hf100–O166": 3.26, "Hf120–O156": 3.15, "Hf141–O157": 3.7, "O150–Hf184": 3.14, "Hf151–O172": 3.23, "Hf152–O167": 3.79, "O158–Hf195": 3.77}, "largest_move_of_a_host_atom_angstrom": {"within 5 Å": 1.07, "beyond": 1.36}, "near_atoms_angstrom": {"O167": [-1.41, -0.65, -0.64], "Hf100": [-1.25, 1.47, -0.82], "O134": [-0.01, 1.96, 0.8], "Hf211": [1.25, 0.65, 1.76], "O122": [2.26, 0.29, 0.02], "O93": [0.68, -2.3, -0.42], "Hf190": [-1.1, -2.07, 0.86], "O191": [0.15, -1.08, 2.3], "Hf179": [1.81, -1.01, -1.53], "O192": [0.44, 1.85, -2.01], "O123": [0.24, -0.76, -2.83], "O108": [-2.47, 1.45, 0.86], "Hf205": [-1.72, -1.15, -2.8], "O171": [-2.4, -1.17, 2.27], "O138": [0.01, 1.2, 3.41], "O78": [-2.23, 0.73, -2.78], "Hf163": [-1.39, 2.43, 2.48], "O101": [2.81, 0.57, -2.49], "O118": [2.63, -0.64, 2.68], "O172": [0.16, -3.55, 1.77], "O173": [3.31, -2.21, -0.45], "O149": [-1.99, 3.0, -1.85], "O119": [2.46, 2.05, 2.63], "O106": [-1.71, -3.81, 0.0], "O103": [2.7, -1.91, -3.11]}}, "r²SCAN": {"bonds_angstrom": {"Hf100": {"O149": 1.98, "O108": 2.07, "O192": 2.1, "O134": 2.11, "O167": 2.14, "O78": 2.31}, "Hf211": {"O122": 2.04, "O119": 2.04, "O134": 2.06, "O118": 2.11, "O191": 2.12, "O138": 2.15}, "Hf190": {"O106": 2.03, "O167": 2.09, "O171": 2.11, "O191": 2.15, "O172": 2.15, "O93": 2.22}, "Hf179": {"O103": 2.03, "O93": 2.04, "O123": 2.05, "O122": 2.08, "O101": 2.1, "O173": 2.2}}, "distances_across_the_vacancy_angstrom": {"Hf100–Hf211": {"now": 3.68, "clean": 3.3}, "Hf211–Hf179": {"now": 3.72, "clean": 3.43}, "Hf211–Hf190": {"now": 3.72, "clean": 3.52}, "Hf190–Hf179": {"now": 3.94, "clean": 3.63}, "Hf100–Hf179": {"now": 4.0, "clean": 3.78}, "Hf100–Hf190": {"now": 3.91, "clean": 4.04}}, "new_bonds_between_host_atoms_angstrom": {"O78–Hf100": 2.31, "Hf95–O158": 2.29, "Hf100–O167": 2.14, "Hf151–O157": 2.53, "O162–Hf198": 2.49, "Hf164–O172": 2.43, "Hf195–O199": 2.61}, "broken_bonds_angstrom": {"Pt9–O162": 3.09, "Pt65–O159": 3.04, "Hf79–O86": 2.88, "Hf100–O166": 3.27, "Hf120–O156": 3.15, "Hf141–O157": 3.7, "O150–Hf184": 3.14, "Hf151–O172": 3.23, "Hf152–O167": 3.76, "O158–Hf195": 3.77}, "largest_move_of_a_host_atom_angstrom": {"within 5 Å": 1.02, "beyond": 1.34}}}, "other_minima_without_the_electronic_search": {"HSE06": [{"eV_higher": 0.28}], "r²SCAN": [{"eV_higher": 0.84}]}, "electrons": {"HSE06": {"oxide_edges_nearest_the_defect_in_the_clean_stack_eV": {"valence": -2.35, "conduction": 3.2}, "those_edges_as_the_layer_of_defects_shifts_them_eV": {"valence": -2.58, "conduction": 2.97}, "peaks_that_it_adds_in_that_gap": "none found", "bader_electrons_gained_by_the_electrode": 0.93, "bader_charges": {"Hf100": 2.77, "Hf211": 2.74, "Hf190": 2.79, "Hf179": 2.73}, "their_changes_from_the_clean_stack": {"Hf100": 0.01, "Hf211": -0.01, "Hf190": -0.03, "Hf179": -0.03}, "shift_of_the_oxide's_bands_eV_by_distance_from_that_interface": {"4 Å": -0.02, "6 Å": -0.18, "10 Å": -0.23, "13 Å": -0.29, "15 Å": -0.18}}, "LAK": {"oxide_edges_nearest_the_defect_in_the_clean_stack_eV": {"valence": -1.73, "conduction": 2.85}, "those_edges_as_the_layer_of_defects_shifts_them_eV": {"valence": -1.97, "conduction": 2.61}, "peaks_that_it_adds_in_that_gap": "none found", "bader_electrons_gained_by_the_electrode": 0.93, "bader_charges": {"Hf100": 2.77, "Hf211": 2.75, "Hf190": 2.79, "Hf179": 2.74}, "their_changes_from_the_clean_stack": {"Hf100": 0.01, "Hf211": -0.02, "Hf190": -0.03, "Hf179": -0.03}, "shift_of_the_oxide's_bands_eV_by_distance_from_that_interface": {"4 Å": -0.03, "6 Å": -0.21, "10 Å": -0.25, "13 Å": -0.29, "15 Å": -0.16}}, "r²SCAN": {"oxide_edges_nearest_the_defect_in_the_clean_stack_eV": {"valence": -1.66, "conduction": 2.79}, "those_edges_as_the_layer_of_defects_shifts_them_eV": {"valence": -1.88, "conduction": 2.57}, "peaks_that_it_adds_in_that_gap": "none found", "bader_electrons_gained_by_the_electrode": 0.88, "bader_charges": {"Hf100": 2.72, "Hf211": 2.69, "Hf190": 2.74, "Hf179": 2.69}, "their_changes_from_the_clean_stack": {"Hf100": 0.01, "Hf211": -0.01, "Hf190": -0.03, "Hf179": -0.03}, "spin_on_the_near_atoms_muB": 0.0, "shift_of_the_oxide's_bands_eV_by_distance_from_that_interface": {"4 Å": -0.02, "6 Å": -0.2, "10 Å": -0.23, "13 Å": -0.27, "15 Å": -0.15}}}, "run_times": ["search of the defect's forms with the learned potential PET-MAD, 3 runs (212 to 214 atoms): 348 to 365 s each on 16 vCPUs (AMD EPYC).", "relaxation with r²SCAN, 15 runs (213 to 214 atoms): 173 to 722 s each on 16 vCPUs (AMD EPYC, Intel Xeon).", "single point with r²SCAN, 8 runs (212 to 214 atoms): 204 to 1,557 s each on 32 vCPUs (AMD EPYC, Intel Xeon).", "relaxation with r²SCAN, 6 runs (212 atoms): 459 to 1,280 s each on 32 vCPUs (AMD EPYC, Intel Xeon).", "relaxations with a learned potential, and not DFT, 3 runs (212 to 214 atoms): 4 to 13 s each on one shared H100.", "single point with HSE06, 7 runs (212 to 214 atoms): 67 to 437 s each on one H200.", "relaxation with HSE06, 4 runs (212 to 213 atoms): 33 to 60 s each on one H200.", "single point with LAK (213 atoms): 2,250 s on 32 vCPUs (AMD EPYC).", "single point with LAK, 4 runs (212 to 214 atoms): 484 to 1,148 s each on 16 vCPUs (AMD EPYC, Intel Xeon).", "survey of an interstitial's places with the learned potential PET-MAD, 2 runs (214 atoms): 116 to 196 s each on 16 vCPUs (AMD EPYC).", "single point with PBEsol, 3 runs (213 to 214 atoms): 351 to 529 s each on 32 vCPUs (AMD EPYC)."]}